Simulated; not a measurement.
{"property": "how strain changes a hop's barrier", "host": "zinc-blende InP", "formula": "InP", "defect": "Se on a site of P paired with a vacancy of P", "symbol": "Se_P–v_P", "method": "Plane-wave PAW DFT, in a supercell of 256 sites with one k-point away from Γ, Gaussian smearing of 0.01 eV and no symmetry, at 0 K and without vibrations, dispersion or spin–orbit coupling. The starts are the lowest form and the highest saddle of the lowest path for long-range travel that a search with elastic bands had found in r²SCAN, without strain and with an older build. That path keeps the vacancy within 5.8 Å of the guest. r²SCAN relaxed the atoms to 0.005 eV/Å without strain, and to 0.01 at each strain of the series. The saddle, to twice those forces, came from a minimum-mode search that tested its curvature and order once but not its ends, and was mostly followed by relaxations across that mode and our own Newton steps along it. HSE06, PBEsol and DD-r²SCAN each moved the atoms again, without strain. Each method has its own lattice and elastic constants, and its cutoff's middle is 450 eV in r²SCAN, 390 eV in HSE06, 390 eV in PBEsol and 450 eV in DD-r²SCAN. DD-r²SCAN is a dielectric-dependent global hybrid on r²SCAN, whose 10.3% of exact exchange is the inverse of r²SCAN's optical permittivity. Each relaxed cell was searched for lower electronic states. A strained one starts from the unstrained structure and magnetic order, so another form may come lower under strain. Dipoles come from the stress less the perfect supercell's, averaged over the defect's own symmetry.", "known_error": "This kind missed its check against measurements. The main methods missed five measured migration volumes, all small, by 93% of their mean size on average. Only one was in a host with a gap, germanium, where r²SCAN has the right sign but over twice the size. No saddle's anisotropy was checked. A migration volume can depend on the supercell's size, mostly in oxides and Ge. In r²SCAN a larger supercell changed 13 of 77 migration volumes by over 10% and 0.5 Å³, with a median of 19% among those. Ten of them were among the 32 in oxides, and two among the five in Ge.", "definitions": "Strain and stress are positive in tension. The conventional cell's a lies along x and its b in the plane of x and y, and tensors are listed as xx, yy, zz, yz, xz and xy. The elastic dipole is minus the formation energy's slope in the strain, with the atoms' chemical potentials fixed. The relaxation volume is that energy's slope in the pressure, where 1 Å³ is 6.24 meV/GPa. It's the crystal's change of volume at a fixed number of sites. An atom's listed neighbours are only its nearest, and may leave out bonds that are over about a tenth longer. So these volumes and the series leave out the new site that a vacancy's atom may take elsewhere, which its formation volume and enthalpy would include. The barrier is the saddle's energy over the lowest form's, which needn't lie beside it, and leaves out the defect's formation. The migration dipole is the saddle's less the mean over the lowest form's orientations, and a positive migration volume means that pressure raises the barrier. Under biaxial strain the crystal is a film on the named plane with a free face, and under uniaxial stress a bar along the named direction with free sides, both by linear elasticity. Slopes are for the printed orientation under each equivalent plane or direction. The series takes at each sign the one that lowers the energy most, as if the defect could turn, and does so for the form and the saddle separately, so it gives the easiest copy of this hop, which needn't be enough for long-range travel. The barrier's slopes hold only while a strain splits the lowest form's orientations by less than kT.", "notes": ["Another saddle on the path lay within 0.15 eV of this one, and could become the highest under strain.", "Another form lay within 0.15 eV of the lowest, and could fall below it under strain.", "This charge needn't be the stable one at a given Fermi level.", "PBEsol has no value for the saddle, since its spin was shared out differently.", "In r²SCAN the search for lower electronic states lowered the saddle by 0.02 eV, and the values are for that lower state."], "host_crystal": {"space_group": "F-43m", "a_b_c_Å": {"r²SCAN": [5.907, 5.907, 5.907], "HSE06": [5.902, 5.902, 5.902], "PBEsol": [5.878, 5.878, 5.878], "DD-r²SCAN": [5.892, 5.892, 5.892]}, "volume_per_atom_Å3": {"r²SCAN": 25.76, "HSE06": 25.7, "PBEsol": 25.39, "DD-r²SCAN": 25.57}, "bulk_modulus_GPa": {"r²SCAN": 68, "HSE06": 69, "PBEsol": 67, "DD-r²SCAN": 71}, "elastic_constants_in_r²SCAN_GPa": {"C11": 98, "C12": 53, "C44": 46}, "band_gap_eV": {"r²SCAN": 1.03, "HSE06": 1.36, "PBEsol": 0.57, "DD-r²SCAN": 1.53}, "gap_under_pressure_meV_per_GPa": {"r²SCAN": 85.5, "HSE06": 88.5, "PBEsol": 80.2, "DD-r²SCAN": 87.7}}, "lowest_form": {"charge": 0, "net_spin_μB": 0, "structure_in_r²SCAN": {"point_group_within_0.04_Å": "m", "in_words": "One Se has 3 In at 2.69 to 2.72 Å, and lies 0.24 Å from a site of P, which in the perfect crystal has 4 neighbours at a mean 2.56 Å. A site of P, which in the perfect crystal has 4 neighbours at a mean 2.56 Å, is empty, with 3 In at 2.06 to 2.18 Å and 1 In at 2.47 Å from its middle. The host's other largest moves are In by 0.99 Å, In by 0.54 Å, In by 0.54 Å and P by 0.32 Å.", "nearest_atoms_Å": ["Se -1.40 -1.40 0.04", "In 0.60 0.60 1.68", "In 0.29 2.49 -1.57", "In 2.49 0.29 -1.57", "In 2.69 2.69 1.62", "In -0.03 -3.05 -1.58", "In -3.05 -0.03 -1.58", "In -3.03 -3.03 1.48", "P 4.14 -1.33 -0.13"]}, "Bader_charges_and_volumes_in_r²SCAN": "Se -0.87 e and 35.7 Å³; the perfect host's In +0.98 e and 21.6 Å³; the perfect host's P -0.98 e and 30.0 Å³", "elastic_dipole_eV": {"r²SCAN": [-9.3, -9.3, -0.3, 1.9, 1.9, 2.1], "HSE06": [-9.1, -9.1, 0.2, 2.0, 2.0, 2.3], "PBEsol": [-9.8, -9.8, -1.9, 1.6, 1.6, 1.9], "DD-r²SCAN": [-9.7, -9.7, -0.1, 2.0, 2.0, 2.2]}, "relaxation_volume_Å3": {"r²SCAN": -14.8, "HSE06": -13.8, "PBEsol": -17.2, "DD-r²SCAN": -14.6}}, "saddle": {"charge": 0, "net_spin_μB": 0, "structure_in_r²SCAN": {"point_group_within_0.04_Å": "1", "in_words": "One Se has 4 In at 2.70 to 2.74 Å, and lies on a site of P, which in the perfect crystal has 4 neighbours at a mean 2.56 Å. A site of P, which in the perfect crystal has 4 neighbours at a mean 2.56 Å, is empty, with 1 In at 2.05 Å, 2 In at 2.21 to 2.24 Å and 1 In at 3.67 Å from its middle. The host's other largest moves are In by 1.13 Å, P by 1.00 Å, In by 0.60 Å and In by 0.45 Å. The largest moments, in μB, are 0.29 on P, -0.27 on In and 0.14 on In.", "nearest_atoms_Å": ["Se 0.01 -1.52 -1.50", "In -1.06 2.91 0.43", "In 1.20 3.01 2.62", "In -1.33 0.24 2.77", "In 2.30 -0.39 -0.62", "In 1.56 -3.09 -3.08", "In -1.56 0.17 -2.96", "In -1.59 -3.03 0.14", "P 2.35 2.04 -0.85"]}, "Bader_charges_and_volumes_in_r²SCAN": "Se -0.88 e and 34.4 Å³", "elastic_dipole_eV": {"r²SCAN": [-4.5, 4.0, -5.9, 3.7, -1.4, -2.9], "HSE06": [-4.5, 4.6, -5.3, 3.2, -1.8, -3.3], "DD-r²SCAN": [-5.1, 4.5, -5.8, 3.5, -1.8, -3.6]}, "relaxation_volume_Å3": {"r²SCAN": -5.0, "HSE06": -4.0, "DD-r²SCAN": -4.8}}, "hop": {"largest_moves_between_its_ends": "In by (-1.3, 0.2, 1.2) Å and P by (1.1, -0.8, -0.8) Å", "barrier_eV": {"r²SCAN": 2.15, "HSE06": 2.23, "DD-r²SCAN": 2.23}, "migration_dipole_eV": {"r²SCAN": [1.8, 10.3, 0.4, 3.7, -1.4, -2.9], "HSE06": [1.5, 10.6, 0.7, 3.2, -1.8, -3.3], "DD-r²SCAN": [1.4, 11.0, 0.7, 3.5, -1.8, -3.6]}, "migration_volume_Å3": {"r²SCAN": 9.8, "HSE06": 9.8, "DD-r²SCAN": 9.9}, "slopes_of_the_barrier": {"meV_per_%_of_biaxial_strain": {"(0 0 1)": {"r²SCAN": -117, "HSE06": -113, "DD-r²SCAN": -118}, "(0 1 0)": {"r²SCAN": 90, "HSE06": 91, "DD-r²SCAN": 100}, "(1 0 0)": {"r²SCAN": -87, "HSE06": -97, "DD-r²SCAN": -101}}, "meV_per_%_of_strain_under_uniaxial_stress": {"[1 1 0]": {"r²SCAN": -29, "HSE06": -22, "DD-r²SCAN": -22}, "[1 -1 0]": {"r²SCAN": -87, "HSE06": -89, "DD-r²SCAN": -94}, "[1 0 -1]": {"r²SCAN": 31, "HSE06": 27, "DD-r²SCAN": 31}, "[0 1 1]": {"r²SCAN": -81, "HSE06": -81, "DD-r²SCAN": -86}, "[0 1 -1]": {"r²SCAN": -6, "HSE06": -15, "DD-r²SCAN": -15}, "[1 0 1]": {"r²SCAN": 59, "HSE06": 63, "DD-r²SCAN": 67}}}, "classical_rates_with_an_assumed_prefactor_of_1e13_per_s": {"at_400_°C": {"log10_of_hops_per_s": {"r²SCAN": -3.1, "HSE06": -3.7, "DD-r²SCAN": -3.7}, "factor_at_1_GPa_of_pressure": {"r²SCAN": 0.35, "HSE06": 0.35, "DD-r²SCAN": 0.35}, "range_of_the_methods_in_decades": 0.6}}}, "agreement_of_the_methods": "Each of the defect's volumes and slopes has 3 to 4 methods. Of the 12 that aren't close to zero, they agree on every sign, and their range is a median 13% of the largest size.", "series_in_r²SCAN": {"hydrostatic_pressure": {"volume_change_%": [-1.5, 0.0, 1.5], "pressure_GPa": [1.06, 0.0, -0.99], "lowest_form": {"change_in_formation_energy_meV": [-105, 0, 85], "mean_distance_from_Se_to_its_3_nearest_In_Å": [2.698, 2.704, 2.709], "mean_distance_from_an_empty_site_of_P_to_its_neighbours_Å": [2.196, 2.224, 2.254]}, "saddle": {"change_in_formation_energy_meV": [-44, 0, 21], "mean_distance_from_Se_to_its_4_nearest_In_Å": [2.708, 2.723, 2.739], "mean_distance_from_an_empty_site_of_P_to_its_neighbours_Å": [2.502, 2.541, 2.581]}, "barrier_eV": [2.213, 2.152, 2.088]}, "biaxial_strain_on_(0 0 1)_unless_another_is_named": {"strain_%": [-2.0, -1.0, 0.0, 1.0, 2.0], "stress_GPa": [-1.98, -0.96, 0.0, 0.9, 1.75], "volume_change_per_unit_strain": 0.91, "lowest_form": {"plane": ["(0 0 1)", "(0 0 1)", null, "(0 1 0)", "(0 1 0)"], "change_in_formation_energy_meV": [-425, -198, 0, -10, -29], "mean_distance_from_Se_to_its_3_nearest_In_Å": [2.711, 2.709, 2.704, 2.712, 2.72], "mean_distance_from_an_empty_site_of_P_to_its_neighbours_Å": [2.208, 2.215, 2.224, 2.247, 2.268]}, "saddle": {"plane": ["(0 1 0)", "(0 1 0)", null, "(0 0 1)", "(0 0 1)"], "change_in_formation_energy_meV": [-357, -163, 0, -77, -172], "mean_distance_from_Se_to_its_4_nearest_In_Å": [2.701, 2.711, 2.723, 2.737, 2.749], "mean_distance_from_an_empty_site_of_P_to_its_neighbours_Å": [2.474, 2.512, 2.541, 2.553, 2.57]}, "barrier_eV": [2.22, 2.187, 2.152, 2.084, 2.008]}, "uniaxial_stress_along_[1 1 0]_unless_another_is_named": {"strain_%": [-1.0, 0.0, 1.0], "stress_GPa": [-0.94, 0.0, 0.91], "volume_change_per_unit_strain": 0.45, "lowest_form": {"direction": ["[1 -1 0]", null, "[0 1 1]"], "change_in_formation_energy_meV": [-117, 0, -26], "mean_distance_from_Se_to_its_3_nearest_In_Å": [2.701, 2.704, 2.703], "mean_distance_from_an_empty_site_of_P_to_its_neighbours_Å": [2.22, 2.224, 2.236]}, "saddle": {"direction": ["[1 0 1]", null, "[1 -1 0]"], "change_in_formation_energy_meV": [-94, 0, -65], "mean_distance_from_Se_to_its_4_nearest_In_Å": [2.718, 2.723, 2.728], "mean_distance_from_an_empty_site_of_P_to_its_neighbours_Å": [2.538, 2.541, 2.553]}, "barrier_eV": [2.174, 2.152, 2.113]}}, "run_times": ["r²SCAN relaxation and search for lower states of the perfect supercell, in the DFT code (256 atoms): 167 s on 32 vCPUs (AMD EPYC).", "r²SCAN relaxation and search for lower states, in the DFT code (255 atoms): 400 s on 32 vCPUs (AMD EPYC 9755).", "r²SCAN relaxations and searches for lower states under strain of the perfect supercell, in the DFT code, 6 runs (256 atoms): 262 to 529 s each on 32 vCPUs (AMD EPYC).", "r²SCAN relaxations and searches for lower states under strain, in the DFT code (255 atoms): 2,373 s on 32 vCPUs (Intel Xeon 6975P-C).", "r²SCAN saddle search and search for lower states, in the DFT code (255 atoms): 4,993 s on 32 vCPUs (AMD EPYC).", "r²SCAN saddle searches and searches for lower states under strain, in the DFT code (255 atoms): 6,936 s on 32 vCPUs (Intel Xeon 6975P-C).", "HSE06 relaxation and search for lower states of the perfect supercell, in the DFT code (256 atoms): 72 s on one H200.", "HSE06 relaxation and search for lower states, in the DFT code (255 atoms): 80 s on one H100.", "HSE06 saddle search and search for lower states, in the DFT code (255 atoms): 97 s on one H100.", "PBEsol relaxation and search for lower states of the perfect supercell, in the DFT code (256 atoms): 129 s on 32 vCPUs (AMD EPYC).", "PBEsol relaxation and search for lower states, in the DFT code (255 atoms): 236 s on 32 vCPUs (AMD EPYC 9755).", "PBEsol saddle search and search for lower states, in the DFT code (255 atoms): 3,066 s on 32 vCPUs (Intel Xeon 6975P-C).", "DD-r²SCAN relaxation and search for lower states of the perfect supercell, in the DFT code (256 atoms): 83 s on one H200.", "DD-r²SCAN relaxation and search for lower states, in the DFT code (255 atoms): 116 s on one H100.", "DD-r²SCAN saddle search and search for lower states, in the DFT code (255 atoms): 214 s on one H100."]}